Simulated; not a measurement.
{"formula": "Pt6Ge2Si", "space_group": "P-62m", "property": "orbital make-up of the electronic states", "method": {"name": "r²SCAN, with Löwdin's projections of the states", "program": "our DFT code", "known_error": "In our tests on 61 crystals, our DFT code and VASP agreed within 0.05 eV on a centre and 1 point on a share nine times in ten, but another choice of orbitals often changes a share by 10 to 60% of itself, and typically moves a centre by 0.1 eV, or by 0.3 for an early metal's d and 0.7 for a metal's p."}, "notes": ["Our DFT code projects the states on free atoms' orbitals, made orthogonal by Löwdin's method, and our own script averages over energy, so counts and shares are approximate.", "A shell's centre is the mean energy of the middle 80% of its filled states, over all its element's atoms, and its marks are the means around their 10% and 90% points. Its count includes its share of the bonds, so a formally empty shell has one too.", "Energies are from the Fermi level, and states are counted down to −12 eV, or −17 for Ge 4s, Ge 4p and Si 3p. A shell may have gaps between its marks, so its centre is a mean and needn't be a level. Weight in a distant band can pull a mark far out, and the centre too.", "Densities of states are of both spins, and are converged to about 5%, except beside narrow peaks and in dips. Those at the Fermi level are averaged over about 0.1 eV, so beside a steep edge they take in its tail.", "The rest of the states lies in shells that aren't named, such as most elements' outer s, or in no orbital, as between the atoms. Most metals' empty p shells aren't projected on, so their neighbours' counts and shares take in part of that weight.", "These states are calculated without spin–orbit coupling, which would split Pt 5d."], "structure": {"cell": {"a": 6.596, "c": 3.612}, "sites": [["Pt", "3f", 0.2667, 0, 0], ["Pt", "3g", 0.6215, 0, 0.5], ["Ge", "2c", "1/3", "2/3", 0], ["Si", "1b", 0, 0, 0.5]], "relaxed_in": "r²SCAN", "starting_structure": "a calculated one from the Open Quantum Materials Database"}, "values": {"filled_shells": {"Pt 5d": {"electrons_per_atom": 9.0, "centre_eV": -3.64, "lower_mark_eV": -6.3, "upper_mark_eV": -1.3}, "Ge 4s": {"electrons_per_atom": 1.4, "centre_eV": -9.94, "lower_mark_eV": -11.6, "upper_mark_eV": -3.3}, "Ge 4p": {"electrons_per_atom": 2.8, "centre_eV": -4.9, "lower_mark_eV": -7.6, "upper_mark_eV": -1.1}, "Si 3p": {"electrons_per_atom": 2.8, "centre_eV": -5.59, "lower_mark_eV": -7.9, "upper_mark_eV": -1.2}}, "states_at_the_fermi_level_per_eV_per_atom": 0.21, "mean_states_per_eV_per_atom_in_ranges_from_the_fermi_level": {"−1.5 to 0 eV": 0.63, "−0.3 to 0 eV": 0.26, "0 to 0.3 eV": 0.16, "0 to 1.5 eV": 0.22}, "shares_at_the_fermi_level_percent": {"Pt 5d": 49, "Ge 4p": 21, "Si 3p": 11, "Ge 4s": 6, "the rest": 14}, "states_at_the_fermi_level_per_eV_per_atom_of_its_element": {"Pt 5d": 0.15, "Ge 4s": 0.055, "Ge 4p": 0.2, "Si 3p": 0.2}}, "ground_state": {"method": "r²SCAN", "program": "our DFT code", "energy_above_hull_meV_per_atom": 73, "magnetic_order": "none"}, "notes_on_the_results": {"notes": ["Within 1.5 eV of the Fermi level the density of states, per eV and atom and averaged over about 0.1 eV, is highest (1.39) at −1.25 eV. It stays above half of that from −1.38 to −0.88 eV. Within 1.5 eV of the Fermi level it is lowest (0.090) at +0.40 eV."]}, "run_times": {"this_property": ["Our DFT code, r²SCAN single point with density of states (9 atoms, 360 k-points, 2,592-point k-mesh for the density of states): 18 s on 16 vCPUs (AMD EPYC)."]}}